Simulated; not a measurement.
{"series": "A free film of TiO2, 6 layers of cations thick, with 4 in each, at its crystal's own lattice, doped with 1 × (2 Sc for Ti and 1 O vacancy) in the cell", "what_changes": "the phase and its face", "about": "These values are gathered from the members' own records, and the series may have further members that aren't given here. A pair of members is compared in the methods that have both. The methods disagree on it if two put it in opposite orders, each by more than any stated margin, and it's otherwise too close to tell if one is within that margin. Signs are counted likewise. A percentage is null where the mean size is within the margin. Agreement between methods doesn't show that they're right.", "quantities": [{"quantity": "the segregation energy from the middle to the top layer, in eV for each atom of the first-named dopant", "methods_and_checks": ["Single points, in VASP unless another code is named, on r²SCAN+rVV10 structures that the learned potential PET-MAD searched, at 0 K with static nuclei. One-shot HSE06 is HSE06's energy and levels on r²SCAN+rVV10's orbitals, without self-consistency. Each member is in the lowest form that was found to keep its phase and its dopants' depth, and their sites in those needn't be alike. r²SCAN+rVV10's segregation energies, against 4 estimated from annealed surfaces (Y in ZrO2 and Al2O3, Ca in MgO and Mg in Al2O3): 143% off on average (our mark is 50%), and 3 are too large in size; 4 of 4 have the right sign. This missed our marks. Their trends across dopants, and the solution energies, are unchecked. A search with twice the effort, from another seed, found a lower form, by over 0.05 eV a cell, in 3 of 35 of the dopants' depths that keep their phase. The largest gain was 1.05 eV a cell, or 70% of their mean solution energy."], "members": [{"member": "anatase (I4₁/amd), (101)", "r²SCAN+rVV10": -0.116, "r²SCAN": 0.008, "PBEsol": 0.018, "LDA": -0.2, "one-shot HSE06": 0.106}, {"member": "rutile (P4₂/mnm), (110)", "r²SCAN+rVV10": -0.431, "r²SCAN": -0.321, "PBEsol": -0.301, "LDA": -0.477, "one-shot HSE06": -0.268}], "agreement": {"margin": 0.03, "all methods": {"on_each_member's_sign": {"agree": 1, "disagree": 1}, "on_each_pair's_order": {"agree": 1, "disagree": 0}}, "r²SCAN against r²SCAN+rVV10": {"on_each_member's_sign": {"agree": 1, "disagree": 0, "too_close_to_tell": 1}, "on_each_pair's_order": {"agree": 1, "disagree": 0}, "mean_difference": 0.117, "mean_absolute_difference_as_percent_of_the_mean_size": 42.8, "mean_absolute_difference_in_changes_between_members_as_percent_of_their_mean_size": 4.4}, "PBEsol against r²SCAN+rVV10": {"on_each_member's_sign": {"agree": 1, "disagree": 0, "too_close_to_tell": 1}, "on_each_pair's_order": {"agree": 1, "disagree": 0}, "mean_difference": 0.132, "mean_absolute_difference_as_percent_of_the_mean_size": 48.3, "mean_absolute_difference_in_changes_between_members_as_percent_of_their_mean_size": 1.3}, "LDA against r²SCAN+rVV10": {"on_each_member's_sign": {"agree": 2, "disagree": 0}, "on_each_pair's_order": {"agree": 1, "disagree": 0}, "mean_difference": -0.065, "mean_absolute_difference_as_percent_of_the_mean_size": 23.8, "mean_absolute_difference_in_changes_between_members_as_percent_of_their_mean_size": 12.1}, "one-shot HSE06 against r²SCAN+rVV10": {"on_each_member's_sign": {"agree": 1, "disagree": 1}, "on_each_pair's_order": {"agree": 1, "disagree": 0}, "mean_difference": 0.193, "mean_absolute_difference_as_percent_of_the_mean_size": 70.4, "mean_absolute_difference_in_changes_between_members_as_percent_of_their_mean_size": 18.7}}}, {"quantity": "the segregation energy from the middle to the second layer, in eV for each atom of the first-named dopant", "methods_and_checks": ["Single points, in VASP unless another code is named, on r²SCAN+rVV10 structures that the learned potential PET-MAD searched, at 0 K with static nuclei. One-shot HSE06 is HSE06's energy and levels on r²SCAN+rVV10's orbitals, without self-consistency. Each member is in the lowest form that was found to keep its phase and its dopants' depth, and their sites in those needn't be alike. r²SCAN+rVV10's segregation energies, against 4 estimated from annealed surfaces (Y in ZrO2 and Al2O3, Ca in MgO and Mg in Al2O3): 143% off on average (our mark is 50%), and 3 are too large in size; 4 of 4 have the right sign. This missed our marks. Their trends across dopants, and the solution energies, are unchecked. A search with twice the effort, from another seed, found a lower form, by over 0.05 eV a cell, in 3 of 35 of the dopants' depths that keep their phase. The largest gain was 1.05 eV a cell, or 70% of their mean solution energy."], "members": [{"member": "anatase (I4₁/amd), (101)", "r²SCAN+rVV10": 0.031, "r²SCAN": 0.091, "PBEsol": 0.087, "LDA": -0.007, "one-shot HSE06": 0.148}, {"member": "rutile (P4₂/mnm), (110)", "r²SCAN+rVV10": -0.227, "r²SCAN": -0.196, "PBEsol": -0.197, "LDA": -0.268, "one-shot HSE06": -0.228}], "agreement": {"margin": 0.03, "all methods": {"on_each_member's_sign": {"agree": 1, "disagree": 0, "too_close_to_tell": 1}, "on_each_pair's_order": {"agree": 1, "disagree": 0}}, "r²SCAN against r²SCAN+rVV10": {"on_each_member's_sign": {"agree": 2, "disagree": 0}, "on_each_pair's_order": {"agree": 1, "disagree": 0}, "mean_difference": 0.0455, "mean_absolute_difference_as_percent_of_the_mean_size": 35.3, "mean_absolute_difference_in_changes_between_members_as_percent_of_their_mean_size": 11.2}, "PBEsol against r²SCAN+rVV10": {"on_each_member's_sign": {"agree": 2, "disagree": 0}, "on_each_pair's_order": {"agree": 1, "disagree": 0}, "mean_difference": 0.043, "mean_absolute_difference_as_percent_of_the_mean_size": 33.3, "mean_absolute_difference_in_changes_between_members_as_percent_of_their_mean_size": 10.1}, "LDA against r²SCAN+rVV10": {"on_each_member's_sign": {"agree": 1, "disagree": 0, "too_close_to_tell": 1}, "on_each_pair's_order": {"agree": 1, "disagree": 0}, "mean_difference": -0.0395, "mean_absolute_difference_as_percent_of_the_mean_size": 30.6, "mean_absolute_difference_in_changes_between_members_as_percent_of_their_mean_size": 1.2}, "one-shot HSE06 against r²SCAN+rVV10": {"on_each_member's_sign": {"agree": 2, "disagree": 0}, "on_each_pair's_order": {"agree": 1, "disagree": 0}, "mean_difference": 0.058, "mean_absolute_difference_as_percent_of_the_mean_size": 45.7, "mean_absolute_difference_in_changes_between_members_as_percent_of_their_mean_size": 45.7}}}, {"quantity": "the segregation energy from the second to the top layer, in eV for each atom of the first-named dopant", "methods_and_checks": ["Single points, in VASP unless another code is named, on r²SCAN+rVV10 structures that the learned potential PET-MAD searched, at 0 K with static nuclei. One-shot HSE06 is HSE06's energy and levels on r²SCAN+rVV10's orbitals, without self-consistency. Each member is in the lowest form that was found to keep its phase and its dopants' depth, and their sites in those needn't be alike. r²SCAN+rVV10's segregation energies, against 4 estimated from annealed surfaces (Y in ZrO2 and Al2O3, Ca in MgO and Mg in Al2O3): 143% off on average (our mark is 50%), and 3 are too large in size; 4 of 4 have the right sign. This missed our marks. Their trends across dopants, and the solution energies, are unchecked. A search with twice the effort, from another seed, found a lower form, by over 0.05 eV a cell, in 3 of 35 of the dopants' depths that keep their phase. The largest gain was 1.05 eV a cell, or 70% of their mean solution energy."], "members": [{"member": "anatase (I4₁/amd), (101)", "r²SCAN+rVV10": -0.147, "r²SCAN": -0.083, "PBEsol": -0.069, "LDA": -0.193, "one-shot HSE06": -0.043}, {"member": "rutile (P4₂/mnm), (110)", "r²SCAN+rVV10": -0.204, "r²SCAN": -0.124, "PBEsol": -0.104, "LDA": -0.209, "one-shot HSE06": -0.04}], "agreement": {"margin": 0.03, "all methods": {"on_each_member's_sign": {"agree": 2, "disagree": 0}, "on_each_pair's_order": {"agree": 0, "disagree": 0, "too_close_to_tell": 1}}, "r²SCAN against r²SCAN+rVV10": {"on_each_member's_sign": {"agree": 2, "disagree": 0}, "on_each_pair's_order": {"agree": 1, "disagree": 0}, "mean_difference": 0.072, "mean_absolute_difference_as_percent_of_the_mean_size": 41.0, "mean_absolute_difference_in_changes_between_members_as_percent_of_their_mean_size": 28.1}, "PBEsol against r²SCAN+rVV10": {"on_each_member's_sign": {"agree": 2, "disagree": 0}, "on_each_pair's_order": {"agree": 1, "disagree": 0}, "mean_difference": 0.089, "mean_absolute_difference_as_percent_of_the_mean_size": 50.7, "mean_absolute_difference_in_changes_between_members_as_percent_of_their_mean_size": 38.6}, "LDA against r²SCAN+rVV10": {"on_each_member's_sign": {"agree": 2, "disagree": 0}, "on_each_pair's_order": {"agree": 0, "disagree": 0, "too_close_to_tell": 1}, "mean_difference": -0.0255, "mean_absolute_difference_as_percent_of_the_mean_size": 14.5, "mean_absolute_difference_in_changes_between_members_as_percent_of_their_mean_size": 71.9}, "one-shot HSE06 against r²SCAN+rVV10": {"on_each_member's_sign": {"agree": 2, "disagree": 0}, "on_each_pair's_order": {"agree": 0, "disagree": 0, "too_close_to_tell": 1}, "mean_difference": 0.134, "mean_absolute_difference_as_percent_of_the_mean_size": 76.4, "mean_absolute_difference_in_changes_between_members_as_percent_of_their_mean_size": 105.3}}}, {"quantity": "the solution energy in the middle, against the dopants' and the host's own compounds, in eV for each atom of the first-named dopant", "methods_and_checks": ["Single points, in VASP unless another code is named, on r²SCAN+rVV10 structures that the learned potential PET-MAD searched, at 0 K with static nuclei. One-shot HSE06 is HSE06's energy and levels on r²SCAN+rVV10's orbitals, without self-consistency. Each member is in the lowest form that was found to keep its phase and its dopants' depth, and their sites in those needn't be alike. r²SCAN+rVV10's segregation energies, against 4 estimated from annealed surfaces (Y in ZrO2 and Al2O3, Ca in MgO and Mg in Al2O3): 143% off on average (our mark is 50%), and 3 are too large in size; 4 of 4 have the right sign. This missed our marks. Their trends across dopants, and the solution energies, are unchecked. A search with twice the effort, from another seed, found a lower form, by over 0.05 eV a cell, in 3 of 35 of the dopants' depths that keep their phase. The largest gain was 1.05 eV a cell, or 70% of their mean solution energy."], "members": [{"member": "anatase (I4₁/amd), (101)", "r²SCAN+rVV10": 0.995, "r²SCAN": 0.875, "PBEsol": 0.834, "LDA": 1.023, "one-shot HSE06": 0.773}, {"member": "rutile (P4₂/mnm), (110)", "r²SCAN+rVV10": 1.186, "r²SCAN": 1.096, "PBEsol": 1.029, "LDA": 1.129, "one-shot HSE06": 1.023}], "agreement": {"margin": 0.03, "all methods": {"on_each_member's_sign": {"agree": 2, "disagree": 0}, "on_each_pair's_order": {"agree": 1, "disagree": 0}}, "r²SCAN against r²SCAN+rVV10": {"on_each_member's_sign": {"agree": 2, "disagree": 0}, "on_each_pair's_order": {"agree": 1, "disagree": 0}, "mean_difference": -0.105, "mean_absolute_difference_as_percent_of_the_mean_size": 9.6, "mean_absolute_difference_in_changes_between_members_as_percent_of_their_mean_size": 15.7}, "PBEsol against r²SCAN+rVV10": {"on_each_member's_sign": {"agree": 2, "disagree": 0}, "on_each_pair's_order": {"agree": 1, "disagree": 0}, "mean_difference": -0.159, "mean_absolute_difference_as_percent_of_the_mean_size": 14.6, "mean_absolute_difference_in_changes_between_members_as_percent_of_their_mean_size": 2.1}, "LDA against r²SCAN+rVV10": {"on_each_member's_sign": {"agree": 2, "disagree": 0}, "on_each_pair's_order": {"agree": 1, "disagree": 0}, "mean_difference": -0.0145, "mean_absolute_difference_as_percent_of_the_mean_size": 3.9, "mean_absolute_difference_in_changes_between_members_as_percent_of_their_mean_size": 44.5}, "one-shot HSE06 against r²SCAN+rVV10": {"on_each_member's_sign": {"agree": 2, "disagree": 0}, "on_each_pair's_order": {"agree": 1, "disagree": 0}, "mean_difference": -0.193, "mean_absolute_difference_as_percent_of_the_mean_size": 17.7, "mean_absolute_difference_in_changes_between_members_as_percent_of_their_mean_size": 30.9}}}, {"quantity": "the solution energy in the top layer, against the dopants' and the host's own compounds, in eV for each atom of the first-named dopant", "methods_and_checks": ["Single points, in VASP unless another code is named, on r²SCAN+rVV10 structures that the learned potential PET-MAD searched, at 0 K with static nuclei. One-shot HSE06 is HSE06's energy and levels on r²SCAN+rVV10's orbitals, without self-consistency. Each member is in the lowest form that was found to keep its phase and its dopants' depth, and their sites in those needn't be alike. r²SCAN+rVV10's segregation energies, against 4 estimated from annealed surfaces (Y in ZrO2 and Al2O3, Ca in MgO and Mg in Al2O3): 143% off on average (our mark is 50%), and 3 are too large in size; 4 of 4 have the right sign. This missed our marks. Their trends across dopants, and the solution energies, are unchecked. A search with twice the effort, from another seed, found a lower form, by over 0.05 eV a cell, in 3 of 35 of the dopants' depths that keep their phase. The largest gain was 1.05 eV a cell, or 70% of their mean solution energy."], "members": [{"member": "anatase (I4₁/amd), (101)", "r²SCAN+rVV10": 0.879, "r²SCAN": 0.883, "PBEsol": 0.853, "LDA": 0.823, "one-shot HSE06": 0.879}, {"member": "rutile (P4₂/mnm), (110)", "r²SCAN+rVV10": 0.755, "r²SCAN": 0.775, "PBEsol": 0.728, "LDA": 0.653, "one-shot HSE06": 0.755}], "agreement": {"margin": 0.03, "all methods": {"on_each_member's_sign": {"agree": 2, "disagree": 0}, "on_each_pair's_order": {"agree": 1, "disagree": 0}}, "r²SCAN against r²SCAN+rVV10": {"on_each_member's_sign": {"agree": 2, "disagree": 0}, "on_each_pair's_order": {"agree": 1, "disagree": 0}, "mean_difference": 0.012, "mean_absolute_difference_as_percent_of_the_mean_size": 1.5, "mean_absolute_difference_in_changes_between_members_as_percent_of_their_mean_size": 12.9}, "PBEsol against r²SCAN+rVV10": {"on_each_member's_sign": {"agree": 2, "disagree": 0}, "on_each_pair's_order": {"agree": 1, "disagree": 0}, "mean_difference": -0.0265, "mean_absolute_difference_as_percent_of_the_mean_size": 3.2, "mean_absolute_difference_in_changes_between_members_as_percent_of_their_mean_size": 0.8}, "LDA against r²SCAN+rVV10": {"on_each_member's_sign": {"agree": 2, "disagree": 0}, "on_each_pair's_order": {"agree": 1, "disagree": 0}, "mean_difference": -0.079, "mean_absolute_difference_as_percent_of_the_mean_size": 9.7, "mean_absolute_difference_in_changes_between_members_as_percent_of_their_mean_size": 37.1}, "one-shot HSE06 against r²SCAN+rVV10": {"on_each_member's_sign": {"agree": 2, "disagree": 0}, "on_each_pair's_order": {"agree": 1, "disagree": 0}, "mean_difference": 0.0, "mean_absolute_difference_as_percent_of_the_mean_size": 0.0, "mean_absolute_difference_in_changes_between_members_as_percent_of_their_mean_size": 0.0}}}, {"quantity": "the change in the top's vacuum level over the bottom's, with the dopants in the top layer, in eV", "methods_and_checks": ["Single points, in VASP unless another code is named, on r²SCAN+rVV10 structures that the learned potential PET-MAD searched, at 0 K with static nuclei. One-shot HSE06 is HSE06's energy and levels on r²SCAN+rVV10's orbitals, without self-consistency. Each member is in the lowest form that was found to keep its phase and its dopants' depth, and their sites in those needn't be alike. It hasn't been checked against measurements. A search with twice the effort, from another seed, found a lower form, by over 0.05 eV a cell, in 3 of 35 of the dopants' depths that keep their phase. The largest gain was 1.05 eV a cell, or 70% of their mean solution energy. A doped film often has several nearly tied forms, and which is lowest can change the vacuum's step by 1 eV, or as much as its whole size."], "members": [{"member": "anatase (I4₁/amd), (101)", "r²SCAN+rVV10": -0.65, "r²SCAN": -0.65, "PBEsol": -0.63, "LDA": -0.63}, {"member": "rutile (P4₂/mnm), (110)", "r²SCAN+rVV10": -0.67, "r²SCAN": -0.67, "PBEsol": -0.63, "LDA": -0.62}], "agreement": {"margin": 0.05, "all methods": {"on_each_member's_sign": {"agree": 2, "disagree": 0}, "on_each_pair's_order": {"agree": 0, "disagree": 0, "too_close_to_tell": 1}}, "r²SCAN against r²SCAN+rVV10": {"on_each_member's_sign": {"agree": 2, "disagree": 0}, "on_each_pair's_order": {"agree": 0, "disagree": 0, "too_close_to_tell": 1}, "mean_difference": 0.0, "mean_absolute_difference_as_percent_of_the_mean_size": 0.0, "mean_absolute_difference_in_changes_between_members_as_percent_of_their_mean_size": null}, "PBEsol against r²SCAN+rVV10": {"on_each_member's_sign": {"agree": 2, "disagree": 0}, "on_each_pair's_order": {"agree": 0, "disagree": 0, "too_close_to_tell": 1}, "mean_difference": 0.03, "mean_absolute_difference_as_percent_of_the_mean_size": 4.5, "mean_absolute_difference_in_changes_between_members_as_percent_of_their_mean_size": null}, "LDA against r²SCAN+rVV10": {"on_each_member's_sign": {"agree": 2, "disagree": 0}, "on_each_pair's_order": {"agree": 0, "disagree": 0, "too_close_to_tell": 1}, "mean_difference": 0.035, "mean_absolute_difference_as_percent_of_the_mean_size": 5.3, "mean_absolute_difference_in_changes_between_members_as_percent_of_their_mean_size": null}}}]}